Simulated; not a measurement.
{"formula": "Sr2Rh4Sn3", "space_group": "Cmce", "property": "optical response and colour of a metal", "method": {"name": "r²SCAN", "program": "dft", "known_error": "In our tests on 21 metals, its reflectance near 633 nm missed the measured one by 4 percentage points in the median, but by 19 to 28 in copper, TiN and AuAl₂, and in an earlier test by 38 in VN."}, "notes": ["The spectrum is that of independent particles, without local fields or spin–orbit coupling. The free electrons' damping isn't calculated, but taken as 0.1 eV. The transitions between bands are smeared by 0.1 eV, and their lifetimes, which would smooth peaks and dips, are left out.", "A reflectance is a flat surface's at normal incidence, and the colour is that of its mirror reflection in daylight. They and ε are means over polarisations. The film is free-standing and has that mean ε, and the sunlight is AM1.5G. The sphere is far smaller than the wavelength, and a value for a range is a mean over photon energy.", "The lowest plasmon is taken as the first energy at which ε₁ rises through zero with an ε₂ under 2, or under 5 if that zero is sharp. The strongest peak of energy loss can lie far higher. Over 8 eV ε₁ often grazes zero, so the plasmon can be many eV wide, and another zero could have counted. Its energy hasn't been tested against measurement."], "values": {"unscreened_plasma_energy_of_free_electrons_eV": 2.54, "least_unscreened_plasma_energy_over_polarisations_eV": 2.42, "polarisation_of_plasmon_and_onset": "none, as they are those of the mean ε", "lowest_plasmon_eV": 12.69, "interband_onset_eV": null, "reflectance_percent": {"450 nm": 49, "550 nm": 53, "633 nm": 57, "650 nm": 57}, "permittivity_at_633_nm": {"ε1": -4.8, "ε2": 17}, "interband_ε2": {"0.5 eV": 73, "0.75 eV": 58, "1 eV": 43, "1.25 eV": 29, "1.5 eV": 23, "2 eV": 16, "3 eV": 9.2, "5 eV": 6.5}, "plasmonic_quality_−ε1/ε2_at_633_nm": 0.28, "colour_CIELAB": {"L*": 78, "a*": 2, "b*": 5, "C*": 5}, "sunlight_absorbed_by_an_opaque_piece_percent": 41, "daylight_through_a_10_nm_film_percent": 30, "width_of_hyperbolic_range_eV": 0.0, "absorption_of_a_small_sphere_in_water_um2_per_um3": {"400 to 700 nm": 21, "700 to 1350 nm": 5.5}, "mean_interband_ε2_from_800_to_2500_nm": 44}, "structure": {"cell": {"a": 6.14, "b": 16.15, "c": 7.514}, "sites": [["Sr", "8f", 0, 0.1017, 0.4176], ["Rh", "8e", 0.25, 0.4302, 0.25], ["Rh", "8f", 0, 0.1758, 0.0185], ["Sn", "4a", 0, 0, 0], ["Sn", "8e", 0.25, 0.2677, 0.25]], "relaxed_in": "r²SCAN", "starting_structure": "a calculated one from the Alexandria database"}, "ground_state": {"method": "r²SCAN", "program": "dft", "energy_above_hull_meV_per_atom": 38, "magnetic_order": "none"}, "notes_on_the_results": {"notes": ["The free electrons' plasma energy is 2.54 eV (2.4 along a, 2.6 along b and 2.6 along c). The mean ε₁ first rises through zero at 0.41 eV, but with an ε₂ of 87 that is too damped to count as a plasmon. The lowest zero that is sharp, or has little loss, is the plasmon at 12.69 eV.", "The mean ε₂ of the transitions between bands is already over 1 at 0.3 eV, the lowest energy that is looked at, so no onset is given. A clear window, in which it stays under 1 just above the plasmon, is looked for only where the plasmon lies under 5 eV.", "At 633 nm, depending on the polarisation, it reflects 54% along a, 60% along b and 58% along c, a contrast of 6 points.", "The absorption of a small sphere of it in water has no strong, clear peak between 0.5 and 5 eV, but rises to 63 μm² per μm³ by 5 eV. The sphere's plasmon needs ε₁ near −3.5 and a small ε₂.", "From 4.45 eV to 5.46 eV, ε₁ is negative for one polarisation and positive for another, and that is the widest of several such stretches. But to count as hyperbolic it has to be larger in size than ε₂ in both, and no such range is 0.05 eV wide. Within that stretch it comes nearest at 4.76 eV, where ε is 1.4 + 6.3i along a, 0.30 + 7.0i along b and −1.1 + 6.8i along c."]}, "run_times": {"this_property": ["r²SCAN single point with independent-particle optics (18 atoms, 160 k-points, 80-point k-mesh for the optics, 298 bands, k·p interpolation between the k-points): 73 s on 16 vCPUs (AMD EPYC)."]}}